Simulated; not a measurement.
{"formula": "Cs4AuSb", "space_group": "C2/c", "property": "Bader charges", "method": {"name": "r²SCAN, with Bader's analysis of the density", "program": "our DFT code", "known_error": "In our tests on over 100 crystals, our DFT code's and VASP's mean charges of an element differed by 0.01 e in the median, and by about 0.3 e at most, in perchlorates, where our DFT code's match a calculation with all the electrons."}, "notes": ["A Bader charge is not an oxidation state: in a salt it's usually smaller, and in an alloy it also counts how the atoms share the space.", "Our own script averages the atoms' charges, and gives any maximum of the density on a bond between two like atoms of a non-metal or metalloid to those atoms.", "The values leave out spin–orbit coupling.", "The remaining notes are on the crystal's structure and ground state.", "In an intermetallic compound, boride, carbide or silicide of a transition metal, the gap in r²SCAN can be too wide as well as too narrow."], "caution": "The crystal's structure or ground state is in some doubt; see the notes after the results.", "structure": {"cell": {"a": 10.834, "b": 16.862, "c": 7.016, "beta": 110.03}, "sites": [["Cs", "8f", 0.1244, 0.1734, 0.078], ["Cs", "8f", 0.19, 0.4345, 0.3402], ["Au", "4e", 0, -0.0037, 0.25], ["Sb", "4e", 0, 0.6393, 0.25]], "relaxed_in": "r²SCAN", "starting_structure": "a calculated one from the Alexandria database"}, "values": {"mean_charges_e": {"Cs": 0.67, "Au": -0.81, "Sb": -1.87}, "mean_basin_volumes_Å3": {"Cs": 44.7, "Au": 41.7, "Sb": 77.5}}, "ground_state": {"method": "r²SCAN", "program": "our DFT code", "energy_above_hull_meV_per_atom": 33, "magnetic_order": "none"}, "notes_on_the_results": {"notes": ["The remaining notes are on the crystal's structure and ground state.", "The crystal's relaxation moved far from the starting structure."]}, "run_times": {"this_property": ["Our DFT code, r²SCAN single point with Bader charges (12 atoms, 80 k-points): 17 s on 16 vCPUs (Intel Xeon)."]}}